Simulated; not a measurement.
{"formula": "Rb2La2USe6", "space_group": "C2/m", "property": "orbital make-up of the electronic states", "method": {"name": "r²SCAN+rVV10, with Löwdin's projections of the states", "program": "our DFT code", "known_error": "In our tests on 61 crystals, our DFT code and VASP agreed within 0.05 eV on a centre and 1 point on a share nine times in ten, but another choice of orbitals often changes a share by 10 to 60% of itself, and typically moves a centre by 0.1 eV, or by 0.3 for an early metal's d and 0.7 for a metal's p."}, "notes": ["Our DFT code projects the states on free atoms' orbitals, made orthogonal by Löwdin's method, and our own script averages over energy, so counts and shares are approximate.", "A shell's centre is the mean energy of the middle 80% of its filled states, over all its element's atoms, and its marks are the means around their 10% and 90% points. Its count includes its share of the bonds, so a formally empty shell has one too.", "Energies are from the valence-band top, and states are counted down to −12 eV, or −17 for Rb 4p, La 5d, U 6d and Se 4p. A shell may have gaps between its marks, so its centre is a mean and needn't be a level. Weight in a distant band can pull a mark far out, and the centre too.", "In reality the 5f states of U are much changed by spin–orbit coupling and by correlation, which are left out, so their figures are only a rough guide.", "The shares of the highest filled and the lowest empty state are means over any states that are degenerate with them. Those within 0.3 eV can differ, since a flatter band nearby can outweigh that state.", "The rest of the states lies in shells that aren't named, such as most elements' outer s, or in no orbital, as between the atoms. Most metals' empty p shells aren't projected on, so their neighbours' counts and shares take in part of that weight.", "The d shells of La and U are wide enough to take in part of the neighbours' states, so their weight in the filled states can be too high.", "The f shell of La is empty in the free atom, so its count is mixed in from other states, and its weight in the filled states depends much on the projection.", "These states are calculated without spin–orbit coupling, which would split Rb 4p and Se 4p.", "The remaining notes are on the crystal's structure and ground state.", "A partly filled 5f shell has several states in r²SCAN, and a calculation can end in one that is up to 0.1 eV per atom above the lowest, with another gap and another ranking of the magnetic orders.", "The ground state's moments on uranium are the spins alone, without the orbital moments that spin–orbit coupling brings. The real moments on uranium, and their order, may be quite different, or they may vanish.", "r²SCAN puts the filled 5f levels of uranium too high and the empty ones too low, so the real gap may be much wider than r²SCAN's.", "With spin–orbit coupling a gap in r²SCAN+rVV10 is usually too narrow, so it needn't be nearer the real one than the gap without.", "r²SCAN+rVV10 can choose the wrong magnetic order, or give one to a crystal that really has none."], "caution": "The crystal's structure or ground state is in some doubt; see the notes after the results.", "structure": {"cell": {"a": 7.553, "b": 13, "c": 8.362, "beta": 107.84}, "sites": [["Rb", "4g", 0, 0.1706, 0], ["La", "4h", 0, 0.3338, 0.5], ["U", "2c", 0, 0, 0.5], ["Se", "4i", 0.2477, 0, 0.3031], ["Se", "8j", 0.2256, 0.1599, 0.6974]], "relaxed_in": "r²SCAN+rVV10", "starting_structure": "a calculated one from the Alexandria database"}, "values": {"filled_shells": {"Rb 4p": {"electrons_per_atom": 6.0, "centre_eV": -11.0, "lower_mark_eV": -11.4, "upper_mark_eV": -10.9}, "La 5d": {"electrons_per_atom": 1.7, "centre_eV": null, "lower_mark_eV": null, "upper_mark_eV": -1.6}, "La 4f": {"electrons_per_atom": 0.2, "centre_eV": -1.53, "lower_mark_eV": -3.2, "upper_mark_eV": -1.0}, "U 6d": {"electrons_per_atom": 2.3, "centre_eV": null, "lower_mark_eV": null, "upper_mark_eV": -2.0}, "U 5f": {"electrons_per_atom": 2.9, "centre_eV": -0.57, "lower_mark_eV": -1.8, "upper_mark_eV": 0.0}, "Se 4p": {"electrons_per_atom": 4.7, "centre_eV": -2.05, "lower_mark_eV": -3.0, "upper_mark_eV": -1.2}}, "shares_within_0.3_eV_of_the_valence_band_top_percent": {"U 5f": 85, "Se 4p": 11, "La 5d": 2, "La 4f": 1, "the rest": 1}, "shares_within_0.3_eV_of_the_conduction_band_bottom_percent": {"U 5f": 78, "Se 4p": 12, "La 5d": 5, "La 4f": 2, "the rest": 3}, "shares_of_the_highest_filled_state_percent": {"U 5f": 80, "Se 4p": 16, "La 4f": 1, "La 5d": 1, "the rest": 1}, "shares_of_the_lowest_empty_state_percent": {"U 5f": 80, "La 5d": 9, "Se 4p": 8, "La 4f": 1, "the rest": 3}}, "ground_state": {"method": "r²SCAN+rVV10", "program": "our DFT code", "energy_above_hull_meV_per_atom": 35, "magnetic_order": "antiferromagnetic"}, "notes_on_the_results": {"notes": ["Part of La 5d lies far down, among the s bands, which pull its lower mark down to −11.0 eV, and can pull its centre too, which comes out at −3.10 eV, so neither is given as a value.", "Part of U 6d lies far down, among the s bands, which pull its lower mark down to −12.2 eV, and can pull its centre too, which comes out at −3.83 eV, so neither is given as a value.", "The highest energy at which Rb 4p holds most of the states is −10.74 eV, and the next band begins 7.20 eV above that.", "The remaining notes are on the crystal's structure and ground state.", "In its magnetic order, a distortion strains the crystal by up to 0.2%, which is averaged out in the structure that is given.", "The ground state's band edges weren't searched for again with spin–orbit coupling, so its gap with that may be too wide."]}, "run_times": {"this_property": ["Our DFT code, r²SCAN+rVV10 single point with density of states (22 atoms, 48 k-points, 280-point k-mesh for the density of states, spin-polarised): 4.0 min on 16 vCPUs (AMD EPYC)."]}}